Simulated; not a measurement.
{"formula": "Ag3Cr(PO4)2", "space_group": "C2/m", "property": "infrared spectrum", "method": {"name": "r²SCAN+U (U = 1 eV on Cr), from the harmonic vibrations at Γ and the Born charges, with those charges from Berry phases, and with the electronic permittivity in HSE06", "program": "dft", "known_error": "In our tests of r²SCAN on 200 measured infrared and Raman lines of 41 crystals, half of the frequencies were within 1.6% and nine in ten within 7%, soft ones worst, but no intensity was compared with a measurement; none of those tests was on a magnet."}, "notes": ["In our tests HSE06's electronic permittivity was 5% below the measured one in MnO, and 7 to 25% below PBEsol+U's in four oxides.", "By symmetry, the optical modes are 11Ag + 7Bg, seen in Raman spectra alone; and 8Au + 13Bu, seen in infrared spectra alone.", "Only a few kinds of bond are examined in naming a mode's motion, so it may also stretch others.", "The magnetic order has less symmetry than the atoms, and the modes are averaged over its domains, so any splitting that it causes is left out.", "The lines are at their harmonic, transverse frequencies, and a negative one is imaginary. Stability away from Γ wasn't calculated. Intensities are areas, averaged over directions and for a mole of the formula as it's written. A relative one has the largest as 100, and is null where symmetry forbids the line. Brackets give the direction of the field that is absorbed. Only the main shares of the kinetic energy are given.", "The remaining notes are on the crystal's structure and ground state.", "In our tests on oxides, the gap in r²SCAN with a U missed measured ones by 0.5 eV on average, and was about as often too wide as too narrow.", "r²SCAN+U can choose the wrong magnetic order, or give one to a crystal that really has none."], "caution": "Some of these results are doubtful; see the notes after them.", "values": {"infrared_active_lines": 21, "strongest_line_cm-1": null, "as_calculated_for_the_unstable_structure": {"strongest_line_cm-1": 937, "its_intensity_km_per_mol": 2645, "total_intensity_km_per_mol": 10548, "highest_polar_longitudinal_frequency_cm-1": 1173, "lines": [{"frequency_cm-1": -65, "symmetry": "Bg", "relative_intensity": null, "raman_active": true, "kinetic_energy": "O 98%", "motion": "turns PO₄ groups"}, {"frequency_cm-1": 32, "symmetry": "Au (∥ b)", "relative_intensity": 2, "raman_active": false, "kinetic_energy": "Ag 72%, O 17%"}, {"frequency_cm-1": 34, "symmetry": "Ag", "relative_intensity": null, "raman_active": true, "kinetic_energy": "Ag 100%"}, {"frequency_cm-1": 48, "symmetry": "Bu (⊥ b)", "relative_intensity": 1, "raman_active": false, "kinetic_energy": "Ag 81%"}, {"frequency_cm-1": 64, "symmetry": "Bg", "relative_intensity": null, "raman_active": true, "kinetic_energy": "Ag 98%"}, {"frequency_cm-1": 69, "symmetry": "Bu (⊥ b)", "relative_intensity": 2, "raman_active": false, "kinetic_energy": "Ag 86%"}, {"frequency_cm-1": 76, "symmetry": "Au (∥ b)", "relative_intensity": 2, "raman_active": false, "kinetic_energy": "Ag 64%, O 20%"}, {"frequency_cm-1": 100, "symmetry": "Ag", "relative_intensity": null, "raman_active": true, "kinetic_energy": "Ag 83%"}, {"frequency_cm-1": 114, "symmetry": "Au (∥ b)", "relative_intensity": 0, "raman_active": false, "kinetic_energy": "O 93%", "motion": "turns PO₄ groups"}, {"frequency_cm-1": 141, "symmetry": "Bu (⊥ b)", "relative_intensity": 0, "raman_active": false, "kinetic_energy": "Ag 39%, O 32%, Cr 22%"}, {"frequency_cm-1": 176, "symmetry": "Bu (⊥ b)", "relative_intensity": 5, "raman_active": false, "kinetic_energy": "Ag 61%, O 25%"}, {"frequency_cm-1": 198, "symmetry": "Ag", "relative_intensity": null, "raman_active": true, "kinetic_energy": "O 63%, P 21%, Ag 16%", "motion": "shifts PO₄ groups"}, {"frequency_cm-1": 200, "symmetry": "Bg", "relative_intensity": null, "raman_active": true, "kinetic_energy": "O 73%, P 27%", "motion": "shifts PO₄ groups"}, {"frequency_cm-1": 225, "symmetry": "Au (∥ b)", "relative_intensity": 0, "raman_active": false, "kinetic_energy": "O 99%", "motion": "turns PO₄ groups"}, {"frequency_cm-1": 243, "symmetry": "Ag", "relative_intensity": null, "raman_active": true, "kinetic_energy": "O 72%, P 27%", "motion": "shifts PO₄ groups"}, {"frequency_cm-1": 262, "symmetry": "Bg", "relative_intensity": null, "raman_active": true, "kinetic_energy": "O 100%", "motion": "turns PO₄ groups"}, {"frequency_cm-1": 279, "symmetry": "Bu (⊥ b)", "relative_intensity": 2, "raman_active": false, "kinetic_energy": "O 64%, Cr 18%"}, {"frequency_cm-1": 317, "symmetry": "Au (∥ b)", "relative_intensity": 29, "raman_active": false, "kinetic_energy": "Cr 64%, O 36%"}, {"frequency_cm-1": 341, "symmetry": "Bu (⊥ b)", "relative_intensity": 18, "raman_active": false, "kinetic_energy": "Cr 56%, O 38%"}, {"frequency_cm-1": 354, "symmetry": "Ag", "relative_intensity": null, "raman_active": true, "kinetic_energy": "O 85%", "motion": "turns PO₄ groups"}, {"frequency_cm-1": 402, "symmetry": "Bu (⊥ b)", "relative_intensity": 18, "raman_active": false, "kinetic_energy": "Cr 58%, O 37%", "motion": "stretches Cr–O"}, {"frequency_cm-1": 433, "symmetry": "Au (∥ b)", "relative_intensity": 6, "raman_active": false, "kinetic_energy": "O 96%", "motion": "bends PO₄ groups"}, {"frequency_cm-1": 438, "symmetry": "Ag", "relative_intensity": null, "raman_active": true, "kinetic_energy": "O 98%", "motion": "bends PO₄ groups"}, {"frequency_cm-1": 449, "symmetry": "Bg", "relative_intensity": null, "raman_active": true, "kinetic_energy": "O 97%", "motion": "bends PO₄ groups"}, {"frequency_cm-1": 461, "symmetry": "Bu (⊥ b)", "relative_intensity": 0, "raman_active": false, "kinetic_energy": "O 80%", "motion": "bends PO₄ groups"}, {"frequency_cm-1": 516, "symmetry": "Bg", "relative_intensity": null, "raman_active": true, "kinetic_energy": "O 68%, P 32%", "motion": "bends PO₄ groups"}, {"frequency_cm-1": 527, "symmetry": "Bu (⊥ b)", "relative_intensity": 15, "raman_active": false, "kinetic_energy": "O 72%, P 28%", "motion": "bends PO₄ groups"}, {"frequency_cm-1": 529, "symmetry": "Au (∥ b)", "relative_intensity": 1, "raman_active": false, "kinetic_energy": "O 55%, P 33%", "motion": "bends PO₄ groups"}, {"frequency_cm-1": 538, "symmetry": "Ag", "relative_intensity": null, "raman_active": true, "kinetic_energy": "O 71%, P 28%", "motion": "bends PO₄ groups"}, {"frequency_cm-1": 616, "symmetry": "Ag", "relative_intensity": null, "raman_active": true, "kinetic_energy": "O 78%, P 22%", "motion": "bends PO₄ groups"}, {"frequency_cm-1": 625, "symmetry": "Bu (⊥ b)", "relative_intensity": 18, "raman_active": false, "kinetic_energy": "O 66%, P 26%", "motion": "bends PO₄ groups"}, {"frequency_cm-1": 937, "symmetry": "Au (∥ b)", "relative_intensity": 100, "raman_active": false, "kinetic_energy": "O 60%, P 40%", "motion": "stretches P–O antisymmetrically"}, {"frequency_cm-1": 951, "symmetry": "Bu (⊥ b)", "relative_intensity": 43, "raman_active": false, "kinetic_energy": "O 82%, P 18%", "motion": "stretches P–O"}, {"frequency_cm-1": 955, "symmetry": "Bg", "relative_intensity": null, "raman_active": true, "kinetic_energy": "O 63%, P 37%", "motion": "stretches P–O antisymmetrically"}, {"frequency_cm-1": 973, "symmetry": "Ag", "relative_intensity": null, "raman_active": true, "kinetic_energy": "O 96%", "motion": "stretches P–O"}, {"frequency_cm-1": 982, "symmetry": "Bu (⊥ b)", "relative_intensity": 46, "raman_active": false, "kinetic_energy": "O 75%, P 24%", "motion": "stretches P–O"}, {"frequency_cm-1": 1008, "symmetry": "Ag", "relative_intensity": null, "raman_active": true, "kinetic_energy": "O 62%, P 38%", "motion": "stretches P–O antisymmetrically"}, {"frequency_cm-1": 1080, "symmetry": "Bu (⊥ b)", "relative_intensity": 88, "raman_active": false, "kinetic_energy": "O 65%, P 35%", "motion": "stretches P–O antisymmetrically"}, {"frequency_cm-1": 1118, "symmetry": "Ag", "relative_intensity": null, "raman_active": true, "kinetic_energy": "O 63%, P 37%", "motion": "stretches P–O antisymmetrically"}]}}, "structure": {"cell": {"a": 8.503, "b": 5.314, "c": 7.382, "beta": 95.52}, "sites": [["Ag", "2a", 0, 0, 0], ["Ag", "4i", 0.3463, 0, 0.8354], ["Cr", "2c", 0, 0, 0.5], ["P", "4i", 0.3355, 0, 0.3034], ["O", "4i", 0.2239, 0, 0.4514], ["O", "4i", 0.2454, 0, 0.1117], ["O", "8j", 0.0549, 0.265, 0.6864]], "relaxed_in": "r²SCAN+U (U = 1 eV on Cr)", "starting_structure": "a guess, made by putting other elements into another crystal's structure, and relaxing or resizing it with learned potentials"}, "ground_state": {"method": "r²SCAN+U", "program": "dft", "energy_above_hull_meV_per_atom": 3, "magnetic_order": "antiferromagnetic"}, "notes_on_the_results": {"notes": ["The second strongest line, at 1080 cm⁻¹, is 88% as strong as the strongest, so a small error could make them change places. No line or strength counts as a value, since the structure is unstable.", "The Born charges, as means over directions and each element's atoms, are 1.36 for Ag, 3.67 for Cr, 3.96 for P and −1.96 for O. A line's dipole needn't follow from the mean Born charges, since their principal values run from 0.85 to 1.74 for Ag and from −3.32 to −1.08 for O.", "An imaginary frequency means that in r²SCAN+U the crystal would distort along that vibration. Moving the atoms along the vibration at 65i cm⁻¹ would lower the space group to P-1."]}, "run_times": {"this_property": ["r²SCAN+U finite-difference Γ-point phonons with their ground state (28 atoms, 48 k-points, spin-polarised): 31 min on 16 vCPUs (Intel Xeon).", "r²SCAN+U single point with Berry-phase polarisation, 43 runs (28 atoms, 96 k-points, spin-polarised): 35 s to 2.4 min each on 16 vCPUs, summing to 65 min.", "HSE06 single point (28 atoms, 12 k-points, spin-polarised): 2.8 min on 16 vCPUs (Intel Xeon).", "HSE06 DFPT permittivity and Born charges with their ground state (28 atoms, 12 k-points, further k-points of its own for the field's response, spin-polarised): 15 min on 32 vCPUs (Intel Xeon).", "Together these used 34 vCPU-hours."]}}